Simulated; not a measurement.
{"formula": "BaCrO4", "space_group": "Pnma", "property": "quasiparticle band gap", "method": {"name": "G₀W₀ from r²SCAN with the DFT code's correction for the incomplete basis, without phonons or spin–orbit coupling, but for the values that name the coupling", "program": "The DFT code, with the basis correction from", "known_error": "In our tests on 28 compounds of Ti, V or Cr, G₀W₀ from r²SCAN with the basis correction and the self-energy's diagonal alone missed 9 measured band gaps by 0.3 eV on average (by 6% in the median) and by 0.9 at worst, and was too wide in 7 and too narrow in 2. It lay from 0.27 eV below to 2.61 eV above the 19 measured optical gaps, which excitons can lower, and differed from them by 32% in the median. Spin–orbit coupling was included in 24 of those tests."}, "notes": ["For the gap with spin–orbit coupling, each band edge is moved as the coupling moves it in r²SCAN.", "Excitons absorb light below this gap: by some tens of meV in a covalent semiconductor, by up to several tenths of an eV in an oxide, and by 1 to 4 eV where molecular ions or separate groups, such as NO₂⁻ or VO₄³⁻, hold them.", "Coordinates of k are in the reciprocal axes of the conventional cell."], "structure": {"cell": {"a": 9.104, "b": 5.534, "c": 7.335}, "sites": [["Ba", "4c", 0.1836, 0.25, 0.1558], ["Cr", "4c", 0.058, 0.25, 0.6938], ["O", "4c", 0.1824, 0.25, 0.5335], ["O", "4c", 0.3908, 0.25, 0.8858], ["O", "8d", 0.0815, 0.0092, 0.8222]], "relaxed_in": "r²SCAN", "starting_structure": "a calculated one from the Materials Project"}, "values": {"band_gap_eV": 5.07, "gap_type": "indirect, but nearly direct", "valence_top_at": "zone-boundary point k = (0.5, 0, 0.5)", "conduction_bottom_at": "Γ", "least_direct_gap_eV": 5.1, "least_direct_gap_at": "Γ", "numerical_error_eV": 0.25, "quasiparticle_weight_at_valence_top": 0.74, "quasiparticle_weight_at_conduction_bottom": 0.75, "gap_between_the_same_states_in_r²SCAN_eV": 3.24, "gap_between_the_same_states_with_bare_exchange_eV": 14.6, "band_gap_with_spin_orbit_eV": 5.07, "least_direct_gap_with_spin_orbit_eV": 5.1}, "measured": ["Measured: band gap 2.63 eV (powder, UV-visible diffuse reflectance).", "Measured: band gap 2.6 eV.", "Measured: band gap 2.63 eV."], "ground_state": {"method": "r²SCAN", "program": "dft", "energy_above_hull_meV_per_atom": 0, "band_gap_eV": 3.24, "magnetic_order": "none"}, "notes_on_the_results": {"notes": ["Other k-points, in another valley or along a flat band, lie so near an edge in energy that whether the gap is direct is too close to tell. Taken at face value, the valence band is 0.01 eV lower at a point near k = (0.19, 0, 0.31) than at the zone-boundary point k = (0.5, 0, 0.5), and the conduction band is 0.02 eV higher at a point near k = (0.06, 0.03, 0.29) than at Γ.", "On 16 k-points, with the screening and the empty bands cut off at 100 eV, G₀W₀'s gap is an unconverged 5.55 eV between the final edge states. Extrapolating the mesh, from 8 and 16 points, changes that by −0.01 eV. The DFT code's own correction for the incomplete basis, taken from two further runs on that finer mesh, one without it and one with it and with the program's own choice of bands and screening cutoff, changes it by −0.47 eV. The numerical error is about ±0.25 eV, mostly from the basis. The basis's share of that error isn't measured for this crystal, but is taken as 40% of the correction, and at least 0.25 eV.", "The compact d levels of Cr converge very slowly with the basis in GW, so where they form a band edge, the gap rests on the DFT code's correction for that basis, and may be off by a few tenths of an eV. Its accuracy isn't established for Cr, where the error may be larger.", "Spin–orbit coupling changes r²SCAN's gap by under 0.02 eV.", "As is usual, this G₀W₀ takes only the self-energy's diagonal, and linearises the quasiparticle equation. The weights Z are from the runs without the basis correction.", "The DFT code gives the quasiparticle levels and their correction for the basis, and our own scripts extrapolate them in k-points and interpolate them onto a denser mesh of k-points."]}, "run_times": {"this_property": ["G₀W₀@r²SCAN quasiparticle energies with their ground state (24 atoms, 8 k-points, 935 bands, 100 eV screening cutoff): 79 s on 4 vCPUs (Intel Xeon).", "G₀W₀@r²SCAN quasiparticle energies with their ground state (24 atoms, 16 k-points, 935 bands, 100 eV screening cutoff): 41 s on 16 vCPUs (AMD EPYC).", "r²SCAN single point with band energies, 2 runs (24 atoms, 24 k-points): 12 s (bands at 1 k-point) and 17 s (bands at 2 k-points) on 4 vCPUs (Intel Xeon).", "G₀W₀@r²SCAN quasiparticle energies without the basis correction, with their ground state (24 atoms, 16 k-points, 935 bands, 100 eV screening cutoff): 2.9 min on 4 vCPUs (Intel Xeon).", "G₀W₀@r²SCAN quasiparticle energies with the basis correction, with their ground state (24 atoms, 16 k-points, 601 bands, 101 eV screening cutoff): 2.8 min on 4 vCPUs (Intel Xeon).", "r²SCAN+SOC single point with band energies (24 atoms, 24 k-points, with a search for the band edges over many further k-points): 23 s on 16 vCPUs (AMD EPYC).", "Together these used 47 vCPU-minutes."]}}